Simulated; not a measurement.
{"formula": "ZrCuAu", "space_group": "P-6m2", "property": "orbital make-up of the electronic states", "method": {"name": "r²SCAN, with Löwdin's projections of the states", "program": "our DFT code", "known_error": "In our tests on 61 crystals, our DFT code and VASP agreed within 0.05 eV on a centre and 1 point on a share nine times in ten, but another choice of orbitals often changes a share by 10 to 60% of itself, and typically moves a centre by 0.1 eV, or by 0.3 for an early metal's d and 0.7 for a metal's p."}, "notes": ["Our DFT code projects the states on free atoms' orbitals, made orthogonal by Löwdin's method, and our own script averages over energy, so counts and shares are approximate.", "A shell's centre is the mean energy of the middle 80% of its filled states, over all its element's atoms, and its marks are the means around their 10% and 90% points. Its count includes its share of the bonds, so a formally empty shell has one too.", "Energies are from the Fermi level, and states are counted down to −12 eV, or −17 for Zr 4d. A shell may have gaps between its marks, so its centre is a mean and needn't be a level. Weight in a distant band can pull a mark far out, and the centre too.", "Densities of states are of both spins, and are converged to about 5%, except beside narrow peaks and in dips. Those at the Fermi level are averaged over about 0.1 eV, so beside a steep edge they take in its tail.", "The rest of the states lies in shells that aren't named, such as most elements' outer s, or in no orbital, as between the atoms. Most metals' empty p shells aren't projected on, so their neighbours' counts and shares take in part of that weight.", "These states are calculated without spin–orbit coupling, which would split Au 5d."], "values": {"filled_shells": {"Zr 4d": {"electrons_per_atom": 3.3, "centre_eV": -2.13, "lower_mark_eV": -5.9, "upper_mark_eV": -0.2}, "Cu 3d": {"electrons_per_atom": 9.7, "centre_eV": -2.84, "lower_mark_eV": -4.1, "upper_mark_eV": -2.1}, "Au 5d": {"electrons_per_atom": 9.6, "centre_eV": -5.23, "lower_mark_eV": -6.2, "upper_mark_eV": -3.0}}, "states_at_the_fermi_level_per_eV_per_atom": 0.59, "mean_states_per_eV_per_atom_in_ranges_from_the_fermi_level": {"−1.5 to 0 eV": 0.63, "−0.3 to 0 eV": 0.67, "0 to 0.3 eV": 0.49, "0 to 1.5 eV": 0.52}, "shares_at_the_fermi_level_percent": {"Zr 4d": 66, "Cu 3d": 4, "Au 5d": 4, "the rest": 26}, "states_at_the_fermi_level_per_eV_per_atom_of_its_element": {"Zr 4d": 1.16, "Cu 3d": 0.076, "Au 5d": 0.075}}, "structure": {"cell": {"a": 4.481, "c": 2.919}, "sites": [["Zr", "1a", 0, 0, 0], ["Cu", "1d", "1/3", "2/3", 0.5], ["Au", "1f", "2/3", "1/3", 0.5]], "relaxed_in": "r²SCAN", "starting_structure": "a calculated one from the Alexandria database"}, "ground_state": {"method": "r²SCAN", "program": "our DFT code", "energy_above_hull_meV_per_atom": 55, "magnetic_order": "none"}, "notes_on_the_results": {"notes": ["Within 1.5 eV of the Fermi level the density of states, per eV and atom and averaged over about 0.1 eV, is highest (0.86) at −0.55 eV. It stays above half of that from −1.03 to +0.23 eV. Within 1.5 eV of the Fermi level it is lowest (0.38) at +0.35 eV."]}, "run_times": {"this_property": ["Our DFT code, r²SCAN single point with density of states (3 atoms, 972 k-points, 6,358-point k-mesh for the density of states): 29 s on 4 vCPUs (AMD EPYC)."]}}